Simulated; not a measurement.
{"formula": "TiFeIr4Zn2", "space_group": "P4/mmm", "property": "Mössbauer parameters", "of": {"nucleus": "193Ir"}, "method": {"name": "r²SCAN", "program": "dft", "known_error": "These runs use the DFT code's usual PAW data, as the ground state did."}, "notes": ["The hyperfine field rests on the calculated magnetic order, leaves out its orbital and dipolar parts, which can be as large, and isn't given as a value. It has hardly been tested at this nucleus, and may be several times off.", "Spin–orbit coupling is left out, which can move the gradients at and beside Ir. In our tests it moved some heavy elements' by next to nothing, and Bi's in Bi₂Se₃ by over half.", "The gradients are those of the magnetic state, whose order, uneven filling of the orbitals or slight distortion can give a site a gradient or an asymmetry that the structure's symmetry forbids.", "The remaining notes are on the crystal's structure and ground state.", "r²SCAN can give a metal moments that are too large, or that the real one lacks, and can choose the wrong order."], "values": {"sites": {"Ir": {"isomer_shift_mm_per_s": -0.3, "quadrupole_splitting_mm_per_s": -0.47, "Vzz_1e21_V_per_m2": -3.03, "asymmetry": 0.24, "Vzz_axis": "at right angles to c", "contact_hyperfine_field_T": null}}}, "structure": {"cell": {"a": 4.266, "c": 6.045}, "sites": [["Ti", "1a", 0, 0, 0], ["Fe", "1d", 0.5, 0.5, 0.5], ["Ir", "4i", 0, 0.5, 0.2541], ["Zn", "1b", 0, 0, 0.5], ["Zn", "1c", 0.5, 0.5, 0]], "relaxed_in": "r²SCAN", "starting_structure": "a calculated one from the Open Quantum Materials Database"}, "ground_state": {"method": "r²SCAN", "program": "dft", "energy_above_hull_meV_per_atom": 0, "magnetic_order": "ferromagnetic"}, "notes_on_the_results": {"notes": ["The parameters are for atoms at rest. Velocities are for the γ ray of 73 keV. The splitting has the sign of eQVzz, for the ground level's tabulated quadrupole moment Q of +751 mb (Stone, IAEA, INDC(NDS)-0833, 2021).", "At Ir the calculation gives a contact hyperfine field of −51.0 T, counted as positive along the crystal's net spin moment.", "By Löwdin's projections in the DFT code, Ir's d orbitals hold 8.23 electrons, and dxy + dx²−y² − (dxz + dyz)/2 − dz² is −0.02, with z along the axis of Vzz. These counts move charge from anions to cations, so they compare only between sites with like neighbours, and to about 0.03 electron. A positive imbalance makes Vzz more positive, but uneven p orbitals, which aren't counted, often outweigh it.", "The isomer shift is against Ir metal, from the density at the nucleus by a straight line that is fitted to the measured shifts of 7 sites. So few sites make the known error itself unsure, and five of them are complex ions, which we calculated in salts of our own choice."]}, "run_times": {"this_property": ["r²SCAN single point with electric field gradients (8 atoms, 3,528 k-points, spin-polarised): 91 s on 16 vCPUs (Intel Xeon).", "r²SCAN single point with electric field gradients on a coarser k-mesh as a check (8 atoms, 1,694 k-points, spin-polarised): 86 s on 4 vCPUs (Intel Xeon).", "r²SCAN single point (8 atoms, 768 k-points, spin-polarised): 66 s on 4 vCPUs (AMD EPYC).", "Together these used 34 vCPU-minutes."]}}